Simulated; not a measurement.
{"formula": "Zr3O3N2", "space_group": "Cm", "property": "second-order optical susceptibility", "method": {"name": "r²SCAN perturbation theory to third order, for the electrons at low frequency with the ions held", "program": "The DFT code, with our own scripts for the figures over directions", "known_error": "In our tests on 17 crystals with gaps over 1.5 eV in r²SCAN, a main entry was typically 15% from the one measured with infrared light and at worst 3 times it, in NaNO₂, and small entries were far rougher."}, "notes": ["The response has local fields but no excitons, and keeps r²SCAN's own gap, which is about 3.1 eV on its k-mesh, though a mesh can miss the band edges.", "d is half of χ⁽²⁾, in Voigt's notation with x, y and z along a, b and c. Symmetry, and Kleinman's at low frequency, gives the entries that aren't listed, and all change sign in the inverted crystal.", "A powder's d is Kurtz and Perry's root mean square over orientations, which ignores phase matching. The largest d is a size, without its sign.", "Miller's ratio is the powder's d over the cube of the mean linear susceptibility.", "The remaining notes are on the crystal's structure and ground state.", "The gap in r²SCAN is typically 20 to 30% too narrow, by our tests."], "caution": "Some of these results are doubtful; see the notes after them.", "values": {"powder_d_pm_per_V": 6.06, "largest_d_with_pump_and_harmonic_polarised_alike_pm_per_V": 9.31, "light_polarised_for_that_d": "at θ = 88° from z and φ = 53° from x", "d_pm_per_V": {"d12": -7.77, "d13": 6.17, "d33": 1.99, "d11": -1.48, "d32": -0.75, "d31": -0.39}, "refractive_indices_for_light_polarised": {"at θ = 85° from z and φ = 180° from x": 2.202, "at θ = 5° from z and φ = 0° from x": 2.324, "along b": 2.449}, "miller_ratio_pm_per_V": 0.07}, "structure": {"cell": {"a": 10.598, "b": 4.053, "c": 10.655, "beta": 90.39}, "sites": [["Zr", "2a", 0, 0, 0], ["Zr", "2a", 0.0025, 0, 0.3707], ["Zr", "2a", 0.0472, 0, 0.6823], ["Zr", "2a", 0.665, 0, 0.1903], ["Zr", "2a", 0.7147, 0, 0.4939], ["Zr", "2a", 0.7172, 0, 0.8711], ["O", "2a", 0.5504, 0, 0.0058], ["O", "2a", 0.6103, 0, 0.6866], ["O", "2a", 0.8093, 0, 0.0461], ["O", "2a", 0.8124, 0, 0.3188], ["O", "2a", 0.8975, 0, 0.8156], ["O", "2a", 0.9018, 0, 0.5502], ["N", "2a", 0.0934, 0, 0.1784], ["N", "2a", 0.153, 0, 0.8607], ["N", "2a", 0.1578, 0, 0.5159], ["N", "2a", 0.5596, 0, 0.3595]], "relaxed_in": "r²SCAN", "starting_structure": "a calculated one from the Materials Project"}, "ground_state": {"method": "r²SCAN", "program": "dft", "energy_above_hull_meV_per_atom": 3, "magnetic_order": "none"}, "notes_on_the_results": {"notes": ["The k-points, the basis and the real-space grids leave an error of up to about 6% of the largest entry of χ⁽²⁾. That is the program's own bound, whose part from the k-points was 2 to 25 times the true error in our tests."]}, "run_times": {"this_property": ["r²SCAN DFPT Raman tensors and χ⁽²⁾ with their ground state (16 atoms, 32 k-points, 256-point k-mesh for the field's response in a reduced basis): 14 min on 16 vCPUs (AMD EPYC)."]}}